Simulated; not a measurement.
{"material": "amorphous SiO₂/largely crystalline HfO₂ with an oxide layer of 75% Ac and 25% Y", "family": "dipole layers between amorphous silica and largely crystalline hafnia", "design": {"dopant": "Y", "codopant": "Ac", "share": 75}, "added_cations_1e14_per_cm2": {"Ac": 5.44, "Y": 1.81}, "method": "Learned potentials made this structure. NEP89 quenched the two films, and PET-MAD relaxed them, and then, with every mass set to 25 u, melted the middle of the stack at 5000 K, held it at 3200 K for 4.5 ps, cooled it to 1400 K in 9 ps and then to 100 K, and relaxed it. r²SCAN at 500 eV (PAW, Γ point, dipole correction) then relaxed it for up to 12 steps, towards 0.12 eV/Å. Atoms tagged 0 stayed where the potentials put them, and those tagged 2 moved as one body. The undoped stacks' and crystalline oxides' values were calculated beforehand in the DFT code, with the same PAW files. A threshold shift is the vacuum step of a blank, which is the same stack with a layer of HfO₂, less this stack's.", "check_against_measurements": "This method missed its check: for six elements, differences between mean shifts were 0.32 V off, where 0.25 was allowed and predicting no change gives 0.44. That supports a large change's direction, and not its size. The other quantities are unchecked. No measured shift was compared for Ac. Measured with Y alone, in other stacks: −0.14 V for 0.1 nm of its oxide, and −0.22 V for 0.7 nm (Zheng et al., IEEE Transactions on Electron Devices, 2022).", "limits": "There is no silicon channel, gate metal or fixed charge, and the layer was put at the interface by hand. The potentials have no explicit long-range electrostatics. PET-MAD's energies favour large dipoles more than r²SCAN's do, so it probably exaggerates differences between layers. The slab's free faces can set its gap. The melt's height is fixed by an assumed volume for each oxide, which the added thickness mostly repeats.", "note": "This is one small glass. Its step scatters from glass to glass by 0.6 to 1.2 V, depending on the layer, so only the mean of many is a prediction. A state's shares are as the DFT code divides it among the atoms, and another division would give other shares.", "zero_of_the_shifts": "The blank only adds HfO₂ to HfO₂, which should shift nothing, yet its vacuum step lies 0.26 ± 0.05 V from that of the stack with no layer, for an unknown cause. So the zero of these shifts is unsure by about that much, and those from the blank were mostly more negative than the measured ones.", "threshold_shift_of_all_cells_V": {"mean": -0.555, "standard_error": 0.07, "cells": 128, "mean_from_the_stack_with_no_layer": -0.291}, "r2SCAN": {"vacuum_step_hafnia_less_silica_eV": -2.07, "slab_gap_eV": 3.679, "highest_filled_state_shares": {"O": 0.95, "Si": 0.03, "Hf": 0.0, "Y": 0.0, "Ac": 0.02}, "lowest_empty_state_shares": {"O": 0.4, "Si": 0.0, "Hf": 0.6, "Y": 0.0, "Ac": 0.0}, "threshold_shift_V": 0.425, "largest_force_left_eV_per_angstrom": 0.349, "dopants": {"Ac": {"effective_coordination_number": 5.73, "oxygen_bond_angstrom": 2.544, "share_of_its_oxygens_on_Si": 0.44, "share_of_its_oxygens_on_Hf": 0.56}, "Y": {"effective_coordination_number": 5.32, "oxygen_bond_angstrom": 2.253, "share_of_its_oxygens_on_Si": 0.5, "share_of_its_oxygens_on_Hf": 0.3}}, "Si_O_Si_bridges": 43, "oxygens_on_one_Si": 11, "O_O_bonds": 0}, "structure_from_the_learned_potentials": {"cell_angstrom": [10.5, 10.5, 30.0], "elements": "O O O O O O Si Si Si O O O Si O Si Si Si Si O O O O O Si O O O Si O O Si O O O Si O O O Si O O Si O O O O O Si Si O Si O O O O O Si O O Si O Si O Si Si Si O O Si O O O O Hf Hf O Hf Hf O O Hf O O O Hf O O O O O O O Hf O Hf O O O O O Hf Hf O O O Hf Hf Hf O Hf O Hf O O O Hf O Hf O O O O O Hf O O O O O Hf O O Hf O Hf O O O Hf O O Hf Hf O O O O Y Ac Ac O O Ac O Ac Y O O Ac O O O O Ac", "tags": "11001100000011010001100001110101101101101100000100001011100001010101011112222112122221212122212121222122211211112112121221211112221211111111221211111111111111111111", "positions_angstrom": [[9.041, 2.644, 14.546], [3.268, 5.13, 10.731], [2.245, 6.961, 6.194], [9.739, 0.756, 5.408], [0.61, 1.213, 11.267], [6.74, 10.142, 10.584], [4.377, 3.445, 6.976], [8.325, 4.834, 6.756], [2.793, 5.748, 7.123], [3.972, 4.904, 6.343], [1.731, 2.239, 9.046], [9.006, 8.667, 5.735], [3.8, 1.0, 11.73], [4.292, 8.196, 13.758], [6.05, 4.673, 8.984], [6.826, 0.522, 11.973], [5.438, 9.182, 6.812], [8.047, 7.608, 6.532], [8.058, 1.578, 7.178], [4.25, 3.181, 15.12], [4.076, 7.528, 11.067], [2.16, 9.079, 7.945], [0.265, 2.458, 6.984], [9.608, 6.411, 8.767], [4.755, 3.789, 8.536], [7.056, 3.925, 10.029], [6.422, 7.82, 12.482], [1.041, 10.166, 11.49], [3.973, 8.956, 6.136], [9.534, 2.866, 10.06], [6.451, 1.424, 7.056], [7.546, 1.905, 11.594], [7.211, 4.575, 14.652], [10.213, 9.863, 7.615], [8.585, 4.046, 13.893], [1.193, 3.744, 11.15], [1.187, 9.284, 5.537], [5.57, 6.033, 9.67], [2.926, 2.786, 14.291], [9.506, 5.06, 7.869], [9.339, 6.298, 10.338], [2.736, 3.908, 11.611], [5.422, 9.258, 8.455], [1.712, 4.614, 7.594], [3.032, 2.526, 6.862], [6.487, 8.022, 6.406], [5.645, 2.652, 6.344], [3.991, 6.342, 9.94], [9.346, 2.083, 6.318], [3.34, 6.514, 8.435], [2.411, 8.58, 6.409], [6.914, 4.845, 7.603], [5.276, 0.695, 12.505], [8.411, 7.38, 8.141], [0.635, 9.394, 10.116], [0.142, 9.502, 12.648], [0.618, 2.51, 10.295], [0.404, 7.352, 8.538], [8.251, 6.157, 5.819], [1.647, 2.975, 7.616], [6.047, 0.08, 6.252], [4.886, 7.264, 12.504], [5.942, 1.275, 8.589], [8.19, 3.24, 10.939], [10.173, 9.781, 5.994], [5.549, 10.488, 9.481], [8.738, 3.546, 5.834], [4.211, 0.366, 10.25], [0.667, 8.96, 8.559], [8.543, 4.133, 12.268], [3.129, 1.455, 13.405], [1.716, 2.514, 15.314], [8.522, 7.872, 14.481], [2.047, 4.429, 23.06], [9.044, 4.423, 23.066], [0.295, 0.288, 22.768], [0.3, 7.013, 24.161], [7.488, 8.249, 20.438], [5.543, 9.117, 20.838], [7.298, 5.538, 22.781], [7.345, 2.655, 20.424], [7.298, 0.289, 22.775], [5.549, 5.869, 24.592], [0.279, 3.009, 22.577], [3.796, 1.76, 24.161], [9.013, 4.178, 20.948], [2.045, 0.62, 24.578], [9.225, 1.736, 20.095], [5.544, 3.057, 24.546], [0.028, 9.715, 18.725], [2.055, 8.313, 24.524], [3.814, 8.262, 22.573], [0.291, 1.761, 24.16], [6.979, 6.501, 19.525], [3.805, 7.015, 24.161], [9.347, 7.14, 20.163], [9.051, 8.31, 24.538], [6.233, 7.144, 15.779], [2.051, 5.873, 24.584], [2.038, 3.059, 24.527], [5.55, 9.674, 23.057], [0.277, 8.614, 20.385], [9.047, 0.615, 24.586], [3.799, 0.289, 22.766], [5.555, 8.311, 24.536], [8.841, 5.447, 19.249], [3.584, 8.227, 20.386], [5.55, 4.424, 23.069], [1.715, 7.206, 19.845], [3.76, 2.721, 20.504], [5.576, 4.052, 20.85], [5.561, 0.094, 19.185], [5.541, 0.614, 24.584], [5.062, 0.002, 15.431], [4.115, 6.48, 19.451], [7.294, 1.761, 24.168], [4.476, 1.352, 18.026], [9.046, 9.674, 23.059], [5.458, 1.481, 20.652], [9.053, 5.867, 24.59], [3.804, 3.01, 22.58], [1.972, 1.823, 20.005], [3.802, 5.537, 22.776], [8.926, 0.461, 18.259], [3.861, 9.425, 18.852], [7.417, 4.006, 18.957], [7.11, 1.473, 18.657], [9.037, 3.058, 24.544], [7.292, 3.008, 22.583], [2.048, 9.678, 23.053], [9.009, 9.516, 20.994], [0.296, 5.535, 22.775], [5.569, 5.079, 18.992], [2.144, 5.41, 17.12], [0.318, 2.944, 20.475], [2.053, 9.488, 20.961], [5.636, 4.661, 17.097], [7.697, 10.274, 13.114], [2.274, 5.403, 19.075], [8.979, 5.804, 17.259], [0.294, 8.26, 22.575], [7.302, 7.014, 24.168], [8.001, 6.279, 15.558], [7.304, 8.259, 22.578], [0.277, 4.436, 19.015], [10.323, 1.691, 17.436], [8.215, 0.16, 16.391], [3.242, 9.98, 14.34], [9.89, 0.368, 14.702], [4.309, 5.639, 15.345], [1.562, 10.058, 15.644], [3.748, 3.944, 18.952], [0.231, 3.994, 16.412], [2.093, 4.226, 20.94], [6.055, 2.113, 16.298], [6.437, 8.981, 14.586], [2.639, 4.046, 13.258], [4.797, 5.779, 13.053], [8.721, 7.868, 11.955], [7.293, 9.454, 18.872], [9.593, 5.204, 14.494], [2.619, 10.216, 11.945], [3.572, 2.562, 11.267], [2.116, 0.507, 17.764]]}, "structure_after_r2SCAN": {"cell_angstrom": [10.5, 10.5, 30.0], "elements": "O O O O O O Si Si Si O O O Si O Si Si Si Si O O O O O Si O O O Si O O Si O O O Si O O O Si O O Si O O O O O Si Si O Si O O O O O Si O O Si O Si O Si Si Si O O Si O O O O Hf Hf O Hf Hf O O Hf O O O Hf O O O O O O O Hf O Hf O O O O O Hf Hf O O O Hf Hf Hf O Hf O Hf O O O Hf O Hf O O O O O Hf O O O O O Hf O O Hf O Hf O O O Hf O O Hf Hf O O O O Y Ac Ac O O Ac O Ac Y O O Ac O O O O Ac", "tags": "11001100000011010001100001110101101101101100000100001011100001010101011112222112122221212122212121222122211211112112121221211112221211111111221211111111111111111111", "positions_angstrom": [[8.514, 2.583, 14.57], [3.23, 5.188, 10.68], [2.245, 6.961, 6.194], [9.739, 0.756, 5.408], [0.572, 1.228, 11.264], [6.74, 10.091, 10.544], [4.377, 3.445, 6.976], [8.325, 4.834, 6.756], [2.793, 5.748, 7.123], [3.972, 4.904, 6.343], [1.731, 2.239, 9.046], [9.006, 8.667, 5.735], [3.821, 1.052, 11.696], [4.118, 8.15, 13.724], [6.05, 4.673, 8.984], [6.842, 0.48, 11.917], [5.438, 9.182, 6.812], [8.047, 7.608, 6.532], [8.058, 1.578, 7.178], [3.845, 3.168, 15.25], [4.078, 7.612, 10.996], [2.16, 9.079, 7.945], [0.265, 2.458, 6.984], [9.608, 6.411, 8.767], [4.755, 3.789, 8.536], [7.036, 3.897, 9.998], [6.347, 8.004, 12.515], [1.045, 10.185, 11.462], [3.973, 8.956, 6.136], [9.532, 2.863, 9.986], [6.451, 1.424, 7.056], [7.573, 1.833, 11.476], [6.919, 4.63, 14.443], [10.213, 9.863, 7.615], [8.305, 4.001, 13.802], [1.178, 3.753, 11.117], [1.187, 9.284, 5.537], [5.574, 6.036, 9.661], [2.726, 2.79, 14.168], [9.506, 5.06, 7.869], [9.334, 6.272, 10.326], [2.736, 3.944, 11.531], [5.422, 9.258, 8.455], [1.712, 4.614, 7.594], [3.032, 2.526, 6.862], [6.487, 8.022, 6.406], [5.645, 2.652, 6.344], [4.002, 6.385, 9.925], [9.346, 2.083, 6.318], [3.34, 6.514, 8.435], [2.411, 8.58, 6.409], [6.914, 4.845, 7.603], [5.311, 0.721, 12.466], [8.411, 7.38, 8.141], [0.635, 9.42, 10.094], [0.161, 9.487, 12.605], [0.606, 2.514, 10.276], [0.404, 7.352, 8.538], [8.251, 6.157, 5.819], [1.647, 2.975, 7.616], [6.047, 0.08, 6.252], [4.859, 7.365, 12.456], [5.942, 1.275, 8.589], [8.18, 3.19, 10.858], [10.173, 9.781, 5.994], [5.55, 10.484, 9.472], [8.738, 3.546, 5.834], [4.219, 0.385, 10.232], [0.667, 8.96, 8.559], [8.478, 4.062, 12.198], [3.222, 1.507, 13.334], [1.295, 2.429, 14.788], [8.462, 7.806, 14.442], [1.815, 4.152, 22.768], [8.812, 4.146, 22.774], [0.064, 0.011, 22.476], [0.069, 6.736, 23.869], [7.269, 8.022, 20.157], [5.324, 8.901, 20.564], [7.067, 5.261, 22.489], [7.112, 2.394, 20.135], [7.067, 0.012, 22.483], [5.318, 5.592, 24.3], [0.048, 2.733, 22.285], [3.565, 1.483, 23.869], [8.762, 3.924, 20.69], [1.814, 0.343, 24.286], [8.966, 1.504, 19.774], [5.312, 2.78, 24.254], [-0.285, 9.42, 18.449], [1.824, 8.036, 24.232], [3.583, 7.985, 22.281], [0.06, 1.484, 23.868], [6.755, 6.26, 19.337], [3.574, 6.738, 23.869], [9.112, 6.901, 19.931], [8.819, 8.033, 24.246], [6.114, 7.2, 15.722], [1.82, 5.596, 24.292], [1.807, 2.782, 24.235], [5.319, 9.398, 22.765], [0.03, 8.356, 20.105], [8.815, 0.338, 24.294], [3.568, 0.012, 22.474], [5.324, 8.034, 24.244], [8.592, 5.208, 19.02], [3.365, 8.01, 20.088], [5.318, 4.147, 22.777], [1.497, 7.018, 19.561], [3.592, 2.391, 20.097], [5.354, 3.764, 20.569], [5.345, -0.135, 18.932], [5.31, 0.338, 24.292], [4.985, 0.056, 15.492], [3.885, 6.264, 19.26], [7.063, 1.484, 23.876], [3.978, 1.267, 18.376], [8.814, 9.397, 22.767], [5.393, 1.172, 20.487], [8.822, 5.59, 24.298], [3.573, 2.733, 22.288], [1.677, 1.597, 19.816], [3.571, 5.26, 22.484], [8.656, 0.213, 17.943], [3.731, 9.11, 18.513], [7.172, 3.76, 18.664], [6.811, 1.245, 18.283], [8.806, 2.781, 24.252], [7.061, 2.731, 22.291], [1.817, 9.402, 22.761], [8.781, 9.282, 20.73], [0.065, 5.258, 22.483], [5.336, 4.889, 18.772], [1.912, 5.287, 16.911], [0.076, 2.722, 20.196], [1.819, 9.277, 20.645], [5.477, 4.634, 16.869], [7.729, 10.272, 13.059], [2.042, 5.197, 18.852], [8.77, 5.646, 17.094], [0.063, 7.983, 22.283], [7.071, 6.738, 23.876], [7.81, 6.25, 15.431], [7.073, 7.982, 22.286], [0.032, 4.217, 18.758], [10.083, 1.413, 17.135], [8.004, -0.137, 16.089], [3.23, 10.0, 14.275], [9.868, 0.411, 14.544], [4.143, 5.718, 15.125], [1.521, 9.998, 15.487], [3.532, 3.79, 18.699], [0.031, 3.879, 16.205], [1.804, 4.018, 20.668], [5.998, 2.269, 15.992], [6.51, 9.097, 14.691], [2.656, 4.106, 13.174], [4.814, 5.835, 12.884], [8.688, 7.882, 11.94], [7.095, 9.22, 18.6], [9.371, 5.092, 14.402], [2.616, 10.275, 11.904], [3.582, 2.605, 11.191], [1.822, 0.139, 17.721]]}, "run_times": ["melt and quench of 2 cells with the learned potential PET-MAD, 64 runs (164 atoms): 2,298 to 8,428 s each on 4 vCPUs (AMD EPYC, Intel Xeon).", "r²SCAN relaxation, 128 runs (164 atoms): 363 to 3,059 s each on 16 vCPUs (AMD EPYC, Intel Xeon).", "HSE06 single point, 4 runs (164 atoms): 1,008 to 1,417 s each on 16 vCPUs (AMD EPYC, Intel Xeon)."]}